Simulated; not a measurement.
{"formula": "AcRhSbO6", "space_group": "P-31c", "property": "relaxed structure and formation energy", "method": {"name": "r²SCAN", "program": "dft", "known_error": "On oxides and halides in our tests, it missed measured formation enthalpies by 0.07 eV per atom and volumes by 1% on average."}, "notes": ["A learned potential took the relaxation's first steps, and DFT finished it. No distortion of lower symmetry was looked for, except any that an order of spins or orbitals brings, so the crystal may be unstable against one.", "The values with spin–orbit coupling rest on a further run, with no atom moved and the spins started along c. All the others leave it out.", "The hull is built from a list of measured and predicted phases of these elements, in the same method. Most of those were relaxed by a learned potential and then loosely by DFT, which in a few left the potential's cell as it was.", "In our tests the cohesive energies of 22 transition metals missed by 0.4 eV per atom on average, and a compound carries its elements' errors in proportion.", "The formation energy is relative to fcc Rh, fcc Ac, rhombohedral Sb and O₂ molecules.", "Our list of phases has no other structure of this formula, so none was compared.", "Actinium has no stable isotope, so this crystal is radioactive.", "The magnetic orders were compared without spin–orbit coupling, which is strong on Rh, and can change which is lowest.", "r²SCAN can choose the wrong magnetic order, or give one to a crystal that really has none."], "caution": "Some of these results are doubtful; see the notes after them.", "values": {"formation_energy_eV_per_atom": -2.014, "energy_above_hull_meV_per_atom": 35, "cohesive_energy_eV_per_atom": 5.19, "band_gap_eV": 0.27, "gap_is_direct": false, "least_direct_gap_eV": 0.42, "density_g_per_cm3": 7.0, "volume_Å3_per_atom": 14.43, "magnetic_order": "ferromagnetic", "kind_of_order_is_decided_in_this_method": false, "net_moment_μB_per_formula_unit": 1.0, "formation_energy_with_spin_orbit_eV_per_atom": -2.01, "band_gap_with_spin_orbit_eV": 0.26, "dimensions_of_bonding": 3, "is_polar": false, "nearest_neighbours_Å": {"Rh–O": 2.0, "Sb–O": 2.0, "Ac–O": 2.53}, "neighbours": {"Rh": "6 O at 2.00 Å [RhO₆ octahedron, angles 81 to 96°]", "Ac": "6 O at 2.53 Å [AcO₆ octahedron, angles 85 to 95°]", "Sb": "6 O at 2.00 Å [SbO₆ octahedron, angles 81 to 96°]", "O": "1 Sb at 2.00 Å, 1 Rh at 2.00 Å (Sb–O–Rh 99°) and 1 Ac at 2.53 Å"}, "shortest_distances_of_other_pairs_Å": {"Rh–Sb": 3.04}, "lowest_mixture_of_other_formulas": [{"formula": "AcSbO4", "space_group": "P2_1/c", "share_of_atoms": 0.667, "formation_energy_eV_per_atom": -2.596, "structure_is_by_analogy": true}, {"formula": "RhO2", "space_group": "P4_2/mnm", "share_of_atoms": 0.333, "formation_energy_eV_per_atom": -0.956, "structure_is_from": "the Materials Project"}], "energy_above_that_mixture_meV_per_atom": 35}, "structure": {"cell": {"a": 5.271, "c": 10.798}, "sites": [["Rh", "2c", "1/3", "2/3", 0.25], ["Ac", "2b", 0, 0, 0], ["Sb", "2d", "2/3", "1/3", 0.25], ["O", "12i", -0.0002, 0.374, 0.1473]], "relaxed_in": "r²SCAN", "before_relaxation": {"source": "a calculated one from the Alexandria database", "space_group": "P-31c", "cell": {"a": 5.339, "c": 10.809}, "sites": [["Rh", "2c", "1/3", "2/3", 0.25], ["Ac", "2b", 0, 0, 0], ["Sb", "2d", "2/3", "1/3", 0.25], ["O", "12i", 0, 0.3706, 0.1467]]}}, "notes_on_the_results": {"notes": ["Through its 6 O, Rh shares edges with 3 Sb, and corners with 6 Ac. Through its 6 O, Ac shares corners with 6 Rh and 6 Sb. Through its 6 O, Sb shares edges with 3 Rh, and corners with 6 Ac.", "The magnetic order is undecided, since the lowest states are too close to rank with confidence.", "A distortion to a lower symmetry strains the crystal by up to 1.5% and shifts atoms by up to 0.05 Å, which is averaged out in the structure that is given. Before that averaging, Rh has 6 O (2 at 1.95, 2 at 2.02 and 2 at 2.03 Å).", "The band gap is indirect, from M to Γ. Both edges of the gap belong to the minority spin. The least direct gap within one spin lies at Γ.", "Spin–orbit coupling changes the gap by at most a third, and on average narrows the direct gaps by under a third of the least one, so the bands are taken not to be inverted by it.", "Without a U, the gap in r²SCAN of a compound with moments on an open d shell can be several times too narrow."]}, "run_times": {"relaxation_and_ground_state": ["The learned potential PET-MAD, first guess at the structure, which DFT may not use (18 atoms): 10 s on 4 vCPUs (AMD EPYC).", "r²SCAN single point, 6 runs: from 18 s (18 atoms, 147 k-points, light settings) to 3.1 min (36 atoms, 72 k-points, spin-polarised, light settings) on 4 vCPUs (Intel Xeon), summing to 8.7 min.", "r²SCAN single point, 17 runs (spin-polarised): from 8 s (18 atoms, 144 k-points, light settings) to 7.8 min (36 atoms, 300 k-points) on 16 vCPUs, summing to 22 min.", "r²SCAN relaxation, 6 runs (spin-polarised): from 2.5 min (18 atoms, 196 k-points, 6 steps) to 15 min (36 atoms, 72 k-points, 7 steps) on 16 vCPUs (Intel Xeon), summing to 40 min.", "r²SCAN relaxation, 2 runs (18 atoms, 147 k-points, spin-polarised): 3.9 min (2 steps) and 16 min (11 steps) on 4 vCPUs (Intel Xeon).", "r²SCAN single point with band energies, 3 runs (18 atoms, spin-polarised): from 2.0 min (50 k-points, bands at 16 k-points) to 6.2 min (147 k-points, bands at 152 k-points) on 4 vCPUs (Intel Xeon), summing to 10 min.", "r²SCAN+SOC single point with band energies (18 atoms, 50 k-points, bands at 16 k-points): 11 min on 4 vCPUs (Intel Xeon).", "r²SCAN+SOC single point with band energies (18 atoms, 50 k-points, with a search for the band edges over many further k-points): 15 min on 16 vCPUs (Intel Xeon).", "Together these used 24 vCPU-hours."]}}